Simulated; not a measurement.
{"formula": "Sc2MgPd4Zn", "space_group": "R-3m", "property": "plasma frequency and Fermi velocity", "method": {"name": "r²SCAN", "program": "The DFT code and BoltzTraP2 26.3.1", "known_error": "In our tests on 28 metals, its plasma frequencies missed the measured ones by 13% in the median and were mostly too high, most of all in the magnets Fe and FeSn, at 1.7 and 2.6 times the measured."}, "notes": ["BoltzTraP2 interpolated the bands from 396 irreducible k-points. The sums over the Fermi surface are at 300 K, without spin–orbit coupling. The plasma frequency is Drude's, unscreened. All electrons are taken to have one mean free path λ, which isn't calculated. Correlations that make electrons heavier are left out."], "values": {"plasma_frequency_eV": 6.22, "rms_fermi_velocity_1e5_m_per_s": 6.54, "resistivity_times_mean_free_path_1e-16_ohm_m2": 8.75, "lowest_plasma_frequency_eV": 6.22, "highest_plasma_frequency_eV": 6.24, "resistivity_times_mean_free_path_along_best_axis_1e-16_ohm_m2": 8.72, "resistivity_times_mean_free_path_along_worst_axis_1e-16_ohm_m2": 8.76}, "structure": {"cell": {"a": 4.517, "c": 22.133}, "sites": [["Sc", "6c", 0, 0, 0.2476], ["Mg", "3a", 0, 0, 0], ["Pd", "6c", 0, 0, 0.1253], ["Pd", "6c", 0, 0, 0.3761], ["Zn", "3b", 0, 0, 0.5]], "relaxed_in": "r²SCAN", "starting_structure": "a calculated one from the Alexandria database"}, "ground_state": {"method": "r²SCAN", "program": "dft", "energy_above_hull_meV_per_atom": 11, "magnetic_order": "none"}, "notes_on_the_results": {"notes": ["The plasma frequency is 6.22 eV in the ab plane and 6.24 along c, with a root mean square of 6.22. On their own k-mesh, these sums have 0.56 states per eV and atom at the Fermi level.", "The resistivity times λ is 8.76 × 10⁻¹⁶ Ω m² in the ab plane and 8.72 along c, with a harmonic mean of 8.75."]}, "run_times": {"this_property": ["r²SCAN single point with band energies, 2 runs (8 atoms, 392 k-points): 17 s (bands at 58 k-points) and 26 s (bands at 169 k-points) on 4 vCPUs (AMD EPYC).", "r²SCAN single point with band energies, 3 runs (8 atoms, 392 k-points): from 7 s (bands at 396 k-points) to 17 s (bands at 320 k-points) on 16 vCPUs (AMD EPYC), summing to 35 s.", "BoltzTraP2, band interpolation and Boltzmann transport, 3 runs (8 atoms, 4 bands): from 6 s (58 irreducible k-points) to 8 s (396 irreducible k-points) on 4 vCPUs (AMD EPYC), summing to 21 s.", "Together these used 14 vCPU-minutes."]}}